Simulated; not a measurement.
{"fragment": "Cl", "formula": "Cl", "covered_by": "Al(CH3)*, 7 in the cell, or 6.8 a nm²", "face": "IrAl(110)", "about": "Part of a network of reactions for the thermal atomic layer deposition of IrAl on itself. The slab was cut from the crystal at rev-vdW-DF2's lattice (a = 3.006 Å), and is 6.5 Å thick, with its lowest 50% of atoms held and Al and Ir outermost. In rev-vdW-DF2 it had the lowest surface energy, by only 1 to 3%, of 8 endings of 5 low-index faces that aren't polar, each in its smallest cell, at chemical potentials midway between those of the film's equilibria with its two neighbouring solids. In rev-vdW-DF2's tests of this slab with Cl, CO and an adatom, a finer k-mesh than the energies' moved an energy of adsorption by up to 0.04 eV (2.2%), a wider cell (where the site was the same) by 0.02 eV (1.0%), and more held layers by 0.08 eV (4.1%), where the percentages are of those energies' mean size.", "method": "Plane-wave PAW DFT in our DFT code. rev-vdW-DF2 made the structures and vibrations, from starts that learned potentials proposed, and r²SCAN+rVV10, optB88-vdW and RPBE are single points on those structures. optB88-vdW is close kin to rev-vdW-DF2, so their agreement shows little. RPBE has no dispersion, so it binds large fragments too weakly, to the slab and to each other. A star marks what is adsorbed. Energies are electronic, with no zero-point energy unless they say so. PET-MAD ran with D3 dispersion. The slab is Al32Ir32, with its lowest 32 atoms held, in a cell of 1.02 nm² by 25 Å, with a dipole correction. Its k-mesh is 2×2 shifted for structures and 3×3 for energies, which are extrapolated from a Gaussian smearing of 0.2 eV. Each energy had a search for lower electronic states. rev-vdW-DF2's also tested for a magnet, and the other methods have spin only where it found one. In a bond or a structure the slab's atoms are marked (s) and the layer's (l), and z is from the slab's highest atom under the layer alone. Atoms count as bonded within 1.22 times the sum of their covalent radii plus 0.1 Å, and hollows of different stacking aren't told apart. Wavenumbers are with the slab held still, so by the reduced mass the stretch of a bond to one of its atoms is too low, by up to about half where that atom is much the lighter. The layer is held still too, so the stretch of a heavy atom's bond to one of its light atoms can be several times too low. The layer's copies are spectators, and whatever the equation names is added to them. Every structure has that same count, which stay whole on the slab but are arranged anew, and its energy is taken against the layer alone, as its own search arranged it, which needn't be the lowest way. What is added can squeeze the spectators into the rest of a small cell, which can cost more than on a wide face at this coverage. Only a metal atom that is added, bare or in a complex, may bond to spectators, and not if one of its ligands is their like. Any other bond to one counts as another species, and so as another step. Whether such a layer would form, or last at a process's temperature, isn't tested here.", "the_layer_alone_in_rev-vdW-DF2": {"copies_by_their_bonds": {"Al to 2 Al and 2 Ir": 7}, "contacts_of_bonding_length_between_copies": {"Al–Al": 4}}, "known_errors": ["Against 9 binding energies of H, O and small molecules on Ru, Rh and Ir, derived from measurements, the mean absolute error was 0.33 eV (29% of the mean size) in rev-vdW-DF2, 0.49 (43%) in r²SCAN+rVV10, 0.33 (29%) in optB88-vdW and 0.29 (25%) in RPBE. In rev-vdW-DF2, all of them were too strong. RPBE's error is mostly that of NH₃ and two alkanes, which it binds too weakly or not at all. In rev-vdW-DF2, 7 differences between them of over 0.2 eV (0.61 on average) were 25% off, and 100% had the right sign. So rev-vdW-DF2 missed our pass mark (0.2 eV and 25%, with differences under 50% off and 85% right in sign). Trends between faces are barely tested. No measured case had a halogen, a precursor or a large ligand, or was on Mo or a compound.", "That check is of clean faces. Among spectators only two values were checked, water's binding among O on Ru and CO's barrier to burning among O on Rh (with 0.44 of a layer, against the measured 0.5), and the mean absolute error was 0.18 eV (20% of the mean size) in rev-vdW-DF2, 0.33 (37%) in r²SCAN+rVV10, 0.18 (21%) in optB88-vdW and 0.27 (30%) in RPBE. These are too few for a pass.", "A lower arrangement may exist. A fragment that is no step's reactant has seldom had such a start.", "Of 161 random states and tops on covered faces, a search twice as long from another seed found one lower by over 0.1 eV for 29 (18%), by 1.12 eV at most, and only a higher one for 25. It found one for 1 of the 2 that had none.", "In 14 random cases with no spin in the narrower cells, VASP's r²SCAN+rVV10 gave the saddles' heights over their two ends within 0.008 eV of this program's on average (1.0% of their mean size), and 0.04 eV at worst."], "search": "The learned potential PET-MAD relaxed 72 starts, and then 32 changes to the lowest. One more had DFT's state on the clean face, held while the spectators settled. Some were set aside, as it bonded to a spectator (65 starts). Another learned potential relaxed the lowest again. DFT relaxed 6 of the proposed structures.", "reaction": "Cl(g) → Cl*", "its_energy_eV": {"covered": {"rev-vdW-DF2": -1.86, "r²SCAN+rVV10": -1.76, "optB88-vdW": -1.81, "RPBE": -1.08, "range": "0.78 eV, 48% of their mean size (0.10 eV without RPBE)", "signs": "agree"}, "clean": {"rev-vdW-DF2": -3.3, "r²SCAN+rVV10": -3.38, "optB88-vdW": -3.26, "RPBE": -2.78}}, "rise_from_the_clean_face_eV": {"rev-vdW-DF2": 1.44, "r²SCAN+rVV10": 1.62, "optB88-vdW": 1.44, "RPBE": 1.7, "range": "0.26 eV, 17% of their mean size (0.18 eV without RPBE)", "signs": "agree"}, "in_rev-vdW-DF2": {"bonded": "Cl to 1 Al and 1 Ir", "bonded_on_the_clean_face": "Cl to 2 Al and 1 Ir", "bonds_to_the_slab_Å": {"Cl1–Al(s)": [2.52], "Cl1–Ir(s)": [2.54]}, "bader_charge_e": -0.66, "work_function_eV": {"the_layer_alone": 3.71, "with_it": 4.2}, "wavenumbers_cm-1": "91 119 201", "to_the_nearest_spectators_Å": ["Cl1–H(l) 3.04", "Cl1–Al(l) 3.50", "Cl1–Al(l) 3.82"], "structure_Å": "Cl1 0.00 0.00 2.09; Al(s) -0.27 1.53 0.10; Ir(s) 0.62 -0.94 -0.19; H(l) 0.21 -2.59 3.65; Al(l) -3.49 0.07 1.90; Al(l) -2.49 2.90 2.00"}, "doubts": ["Some of these results are doubtful; see the notes after them."], "notes_on_the_results": {"doubts": ["In rev-vdW-DF2 2 of 6 starts of Cl* didn't stay as they were. The lowest of those bonded to a spectator, or changed or pushed off one, 2.41 eV below the given state, which may be short-lived."]}, "run_times": ["a search for a fragment's layers with the learned potential PET-MAD (124 atoms): 3,212 s on 16 vCPUs (AMD EPYC).", "anneals by molecular dynamics, and relaxations with a learned potential, and not DFT (99 atoms): 97 s on one shared H100.", "relaxations with a learned potential, and not DFT, 2 runs (99 to 100 atoms): 1 to 6 s each on one shared H100.", "rev-vdW-DF2 relaxation of a slab in our DFT code, 11 runs (99 to 100 atoms): 77 to 452 s each on 16 vCPUs (AMD EPYC, Intel Xeon).", "rev-vdW-DF2 single point on a slab in our DFT code, with a search for lower electronic states, 3 runs (99 to 100 atoms): 41 to 271 s each on 16 vCPUs (AMD EPYC).", "a search for a fragment's poses with the learned potential PET-MAD (65 atoms): 33 s on 16 vCPUs (AMD EPYC).", "a search for a fragment's poses among spectators with the learned potential PET-MAD (100 atoms): 750 s on 16 vCPUs (Intel Xeon).", "a search for spectators' places around a held fragment with the learned potential PET-MAD (100 atoms): 160 s on 16 vCPUs (AMD EPYC).", "r²SCAN+rVV10 single point on a slab in our DFT code, with a search for lower electronic states, 2 runs (99 to 100 atoms): 173 to 216 s each on 16 vCPUs (AMD EPYC).", "optB88-vdW single point on a slab in our DFT code, with a search for lower electronic states, 2 runs (99 to 100 atoms): 53 to 54 s each on 16 vCPUs (AMD EPYC).", "RPBE single point on a slab in our DFT code, with a search for lower electronic states, 2 runs (99 to 100 atoms): 36 to 41 s each on 16 vCPUs (AMD EPYC, Intel Xeon).", "rev-vdW-DF2 force constants of an adsorbate by finite differences in our DFT code (100 atoms): 134 s on 16 vCPUs (Intel Xeon)."]}